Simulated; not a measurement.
{"formula": "Ba5Pd6", "space_group": "Cmmm", "property": "electric field gradients and quadrupole couplings", "method": {"name": "r²SCAN", "program": "our DFT code", "known_error": "In our tests on 74 crystals, 83 quadrupole couplings of various elements lay typically 10% from the measured ones, and within 25% four times in five, though small ones can be far off."}, "notes": ["The gradients are for atoms at rest. Vzz is the tensor's principal value of largest size. A coupling is the size of eQVzz/h, for the isotope's tabulated quadrupole moment Q (Stone, IAEA, INDC(NDS)-0833, 2021). A site's number counts its element's sites in the structure's order."], "caution": "Some of these results are doubtful; see the notes after them.", "values": {"sites": {"Ba1": {"Vzz_1e21_V_per_m2": -9.45, "asymmetry": 0.36, "Vzz_axis": "along c", "isotope": "137Ba", "quadrupole_coupling_size_MHz": 53.9, "highest_NQR_line_MHz": 27.6}, "Ba2": {"Vzz_1e21_V_per_m2": -4.83, "asymmetry": 0.33, "Vzz_axis": "along c", "isotope": "137Ba", "quadrupole_coupling_size_MHz": 27.5, "highest_NQR_line_MHz": 14.0}, "Ba3": {"Vzz_1e21_V_per_m2": -5.44, "asymmetry": 0.11, "Vzz_axis": "along c", "isotope": "137Ba", "quadrupole_coupling_size_MHz": 31.1, "highest_NQR_line_MHz": 15.6}, "Pd1": {"Vzz_1e21_V_per_m2": 7.91, "asymmetry": 0.52, "isotope": "105Pd", "quadrupole_coupling_size_MHz": 126, "highest_NQR_line_MHz": 36.1}, "Pd2": {"Vzz_1e21_V_per_m2": 6.1, "asymmetry": 0.81, "isotope": "105Pd", "quadrupole_coupling_size_MHz": 97.3, "highest_NQR_line_MHz": 26.6}, "Pd3": {"Vzz_1e21_V_per_m2": 7.7, "asymmetry": 0.2, "isotope": "105Pd", "quadrupole_coupling_size_MHz": 123, "highest_NQR_line_MHz": 36.6}}}, "structure": {"cell": {"a": 4.632, "b": 31.028, "c": 4.483}, "sites": [["Ba", "2a", 0, 0, 0], ["Ba", "4i", 0, 0.3871, 0], ["Ba", "4j", 0, 0.1971, 0.5], ["Pd", "4i", 0, 0.2758, 0], ["Pd", "4j", 0, 0.087, 0.5], ["Pd", "4j", 0, 0.4579, 0.5]], "relaxed_in": "r²SCAN", "starting_structure": "a calculated one from the Alexandria database"}, "ground_state": {"method": "r²SCAN", "program": "our DFT code", "energy_above_hull_meV_per_atom": 38, "magnetic_order": "none"}, "notes_on_the_results": {"notes": ["The gradient at Pd1, Pd2 and Pd3 is what is left of large parts that cancel. In our repeats of gradients over 0.3 × 10²¹ V/m² that passed our other checks, our DFT code's and VASP's sizes differed by over a quarter at 3 of 36 sites of Pd and 12 of 55 of Pt.", "At Pd1, Pd2 and Pd3, a coarser mesh of k-points may change the gradient by up to a quarter, or by 0.04 × 10²¹ V/m² where it is small.", "Where the asymmetry is near 1, Vzz's sign and axis say little."]}, "run_times": {"this_property": ["Our DFT code, r²SCAN single point with electric field gradients (11 atoms, 630 k-points): 19 s on 16 vCPUs (AMD EPYC).", "Our DFT code, r²SCAN single point with electric field gradients (11 atoms, 288 k-points): 42 s on 4 vCPUs (AMD EPYC).", "Together these used 7.9 vCPU-minutes."]}}